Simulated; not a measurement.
{"formula": "Pd15Cu4Ag", "space_group": "P4/mmm", "property": "Bader charges", "method": {"name": "r²SCAN, with Bader's analysis of the density", "program": "our DFT code", "known_error": "In our tests on over 100 crystals, our DFT code's and VASP's mean charges of an element differed by 0.01 e in the median, and by about 0.3 e at most, in perchlorates, where our DFT code's match a calculation with all the electrons."}, "notes": ["A Bader charge is not an oxidation state: in a salt it's usually smaller, and in an alloy it also counts how the atoms share the space.", "Our own script averages the atoms' charges, and gives any maximum of the density on a bond between two like atoms of a non-metal or metalloid to those atoms.", "Electrons between the atoms, as in an electride, count as an atom's unless the density has a maximum there."], "structure": {"cell": {"a": 3.871, "c": 19.204}, "sites": [["Pd", "1a", 0, 0, 0], ["Pd", "2e", 0, 0.5, 0.5], ["Pd", "2g", 0, 0, 0.2045], ["Pd", "2g", 0, 0, 0.4014], ["Pd", "4i", 0, 0.5, 0.1061], ["Pd", "4i", 0, 0.5, 0.3029], ["Cu", "2h", 0.5, 0.5, 0.2043], ["Cu", "2h", 0.5, 0.5, 0.4015], ["Ag", "1c", 0.5, 0.5, 0]], "relaxed_in": "r²SCAN", "starting_structure": "a calculated one from the Alexandria database"}, "values": {"mean_charges_e": {"Pd": -0.09, "Cu": 0.31, "Ag": 0.16}, "mean_basin_volumes_Å3": {"Pd": 15.2, "Cu": 11.1, "Ag": 14.7}}, "ground_state": {"method": "r²SCAN", "program": "our DFT code", "energy_above_hull_meV_per_atom": 3, "magnetic_order": "none"}, "run_times": {"this_property": ["Our DFT code, r²SCAN single point with Bader charges (20 atoms, 864 k-points): 28 s on 16 vCPUs (AMD EPYC)."]}}